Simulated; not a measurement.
{"formula": "Ti2Nb4Ge5", "space_group": "Ibam", "property": "relaxed structure and formation energy", "method": {"name": "r²SCAN", "program": "dft", "known_error": "On alloys and other crystals with few anions or none in our tests, it missed measured formation enthalpies by 0.05 eV per atom and volumes by 1.5% on average. Its competing phases and elements may have used any of our builds. Put on one zero, their energies agreed within 0.13 meV per atom in nine of ten, but about one magnetic run in fifty ended in another state."}, "notes": ["A learned potential took the relaxation's first steps, and DFT finished it. No distortion of lower symmetry was looked for, except any that an order of spins or orbitals brings, so the crystal may be unstable against one.", "The hull is built from a list of measured and predicted phases of these elements, in the same method. Most of those were relaxed by a learned potential and then loosely by DFT, which in a few left the potential's cell as it was.", "In our tests the cohesive energies of 22 transition metals missed by 0.4 eV per atom on average, and a compound carries its elements' errors in proportion.", "The states at the Fermi level are averaged over about 0.1 eV.", "A label such as Nb1 counts that element's sites, in the structure's order.", "The formation energy is relative to ω-Ti (lower in r²SCAN than its usual form), bcc Nb and diamond Ge.", "Our list of phases has no other structure of this formula, so none was compared."], "structure": {"cell": {"a": 8.005, "b": 17.066, "c": 5.208}, "sites": [["Ti", "8g", 0, 0.3089, 0.25], ["Nb", "8j", 0.111, 0.1438, 0], ["Nb", "8j", 0.2451, 0.4343, 0], ["Ge", "4a", 0, 0, 0.25], ["Ge", "8j", 0.0934, 0.5675, 0], ["Ge", "8j", 0.2049, 0.7843, 0]], "relaxed_in": "r²SCAN", "before_relaxation": {"source": "a guess, made by putting other elements into another crystal's structure, and relaxing or resizing it with learned potentials", "space_group": "Ibam", "cell": {"a": 8.034, "b": 17.063, "c": 5.188}, "sites": [["Ti", "8g", 0, 0.308, 0.25], ["Nb", "8j", 0.1096, 0.1452, 0], ["Nb", "8j", 0.2438, 0.4351, 0], ["Ge", "4a", 0, 0, 0.25], ["Ge", "8j", 0.095, 0.5678, 0], ["Ge", "8j", 0.2056, 0.7849, 0]]}}, "values": {"formation_energy_eV_per_atom": -0.572, "energy_above_hull_meV_per_atom": 13, "cohesive_energy_eV_per_atom": 5.53, "band_gap_eV": 0.0, "states_at_fermi_level_per_eV_per_atom": 0.45, "unenhanced_sommerfeld_coefficient_mJ_per_K2_per_mol_of_atoms": 1.06, "density_g_per_cm3": 7.75, "volume_Å3_per_atom": 16.17, "magnetic_order": "none", "dimensions_of_bonding": 3, "is_polar": false, "nearest_neighbours_Å": {"Nb–Ge": 2.58, "Ti–Ge": 2.59, "Ge–Ge": 2.6}, "neighbours": {"Ti": "6 Ge (2 at 2.59, 2 at 2.63 and 2 at 2.73 Å), 2 Ti at 2.60 Å and 6 Nb (2 at 3.18, 2 at 3.23 and 2 at 3.47 Å)", "Nb1": "7 Ge at 2.70 to 2.97 Å, 5 Nb (2 at 3.14, 2 at 3.15 and 1 at 3.22 Å) and 4 Ti (2 at 3.23 and 2 at 3.47 Å)", "Nb2": "7 Ge at 2.58 to 2.87 Å, 5 Nb (2 at 3.14, 1 at 3.22 and 2 at 3.44 Å) and 2 Ti at 3.18 Å", "Ge1": "2 Ge at 2.60 Å and 8 Nb (4 at 2.67 and 4 at 2.92 Å)", "Ge2": "5 Nb at 2.58 to 2.87 Å, 2 Ti at 2.59 Å and 3 Ge (1 at 2.75 and 2 at 3.00 Å)", "Ge3": "5 Nb (1 at 2.59, 2 at 2.81 and 2 at 2.97 Å), 4 Ti (2 at 2.63 and 2 at 2.73 Å) and 2 Ge at 2.95 Å"}, "lowest_mixture_of_other_formulas": [{"formula": "Ti3Nb2Ge4", "space_group": "Pnma", "share_of_atoms": 0.545, "formation_energy_eV_per_atom": -0.669, "structure_is_by_analogy": true}, {"formula": "Nb5Ge3", "space_group": "I4/mcm", "share_of_atoms": 0.312, "formation_energy_eV_per_atom": -0.555, "structure_is_from": "Alexandria"}, {"formula": "NbGe2", "space_group": "P6_222", "share_of_atoms": 0.143, "formation_energy_eV_per_atom": -0.329, "structure_is_from": "the Materials Project"}], "energy_above_that_mixture_meV_per_atom": 13}, "notes_on_the_results": {"notes": ["The relaxed crystal is itself among the listed phases, one built by analogy with a form of Nb₄V₂Si₅.", "No lower state came from starting with parallel or opposed spins."]}, "run_times": {"relaxation_and_ground_state": ["The learned potential PET-MAD, first guess at the structure, which DFT may not use (22 atoms): 10 s on 4 vCPUs (Intel Xeon).", "r²SCAN single point, 2 runs (22 atoms): 25 s (96 k-points, light settings) and 31 s (24 k-points, spin-polarised) on 4 vCPUs (Intel Xeon).", "r²SCAN single point, 9 runs: from 8 s (22 atoms, 96 k-points, spin-polarised, light settings) to 29 s (44 atoms, 48 k-points, spin-polarised, light settings) on 16 vCPUs, summing to 3.0 min.", "r²SCAN relaxation (22 atoms, 135 k-points, 5 steps): 16 s on 16 vCPUs (AMD EPYC).", "r²SCAN single point with band energies (22 atoms, 135 k-points, bands at 136 k-points): 24 s on 16 vCPUs (AMD EPYC).", "Together these used 63 vCPU-minutes."]}}